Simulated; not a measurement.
{"formula": "KPuV2O8", "space_group": "C2/m", "property": "a calculation that gave no result", "of": {"calculation": "relaxation and ground state"}, "method": {"name": "r²SCAN", "program": "dft"}, "structure": {"left_out_as_possibly_compressed": true, "relaxed_in": null, "starting_structure": "a calculated one from the Alexandria database"}, "notes_on_the_results": {"notes": ["The electrons settled in another state when the bands were calculated."]}, "run_times": {"relaxation_and_ground_state": ["The learned potential PET-OMat, first guess at the structure, which DFT may not use (12 atoms): 9 s on 4 vCPUs (AMD EPYC).", "r²SCAN single point, 8 runs: from 15 s (12 atoms, 48 k-points, light settings) to 46 s (12 atoms, 48 k-points, spin-polarised) on 4 vCPUs (Intel Xeon), summing to 4.3 min.", "r²SCAN single point, 13 runs (spin-polarised): from 14 s (24 atoms, 25 k-points, light settings) to 9.9 min (24 atoms, 96 k-points) on 16 vCPUs, summing to 37 min.", "r²SCAN relaxation, 4 runs (spin-polarised): from 55 s (24 atoms, 36 k-points, 2 steps) to 3.6 min (12 atoms, 192 k-points, 8 steps) on 16 vCPUs, summing to 8.1 min.", "r²SCAN single point with band energies, 5 runs (12 atoms, 48 k-points, bands at 88 k-points, spin-polarised): 10 to 48 s each on 16 vCPUs, summing to 2.0 min.", "Together these used 13 vCPU-hours."]}}